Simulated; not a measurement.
{"formula": "Nb4CoRu5", "space_group": "C2/m", "property": "magnetic moments under pressure", "method": {"name": "r²SCAN, from cells of slightly less and more volume with the shape and atoms relaxed, at 0 K", "program": "dft", "known_error": "In our tests of r²SCAN on three strongly magnetic metals, the net moment's fall with pressure was within 12% of the measured one in two of them, but three times too small in YFe₂, and in 29 crystals whose d ln m/d ln V was 1 or more, another meta-GGA found no magnetic order in half, and typically differed by a factor of two in the rest."}, "notes": ["The remaining notes are on the crystal's structure and ground state.", "r²SCAN puts the magnetic metals Cr, Fe and Co too low in energy beside many of their compounds, so one that has been made can seem unstable, most of all where that element is among its competing phases.", "r²SCAN can give a metal moments that are too large, or that the real one lacks, and can choose the wrong order."], "caution": "The crystal's structure or ground state is in some doubt; see the notes after the results.", "values": {"log_moment_slope_with_log_volume": 1.31, "hydrostatic_bulk_modulus_GPa": 242}, "structure": {"cell": {"a": 14.421, "b": 4.272, "c": 5.321, "beta": 112.02}, "sites": [["Nb", "4i", 0.1957, 0, 0.1266], ["Nb", "4i", 0.4189, 0, 0.6622], ["Co", "2a", 0, 0, 0], ["Ru", "2c", 0, 0, 0.5], ["Ru", "4i", 0.2017, 0, 0.6146], ["Ru", "4i", 0.3826, 0, 0.1366]], "relaxed_in": "r²SCAN", "starting_structure": "a calculated one from the Alexandria database"}, "ground_state": {"method": "r²SCAN", "program": "dft", "energy_above_hull_meV_per_atom": 22, "magnetic_order": "ferromagnetic", "kind_of_order_is_decided_in_this_method": false}, "notes_on_the_results": {"notes": ["With 2% less and more volume (steps of 0.02 in ln V), and the shape and atoms relaxed, in the same magnetic order, the pressure changes by +5.05 and −4.63 GPa, which is a bulk modulus of 242 GPa. Each 1% of volume changes a by 0.39%, b by 0.34% and c by 0.29%, and the angles too.", "The integral of the spin density's size, which is 0.25 μB per atom, changes by −2.64% when squeezed and by +2.61% when stretched, so d ln m/d ln V is 1.31. The net moment changes by −0.046 and +0.043 μB per formula unit.", "The remaining notes are on the crystal's structure and ground state.", "The magnetic order is undecided, since the lowest states are too close to rank with confidence.", "A non-collinear magnetic order, of which none was calculated, is likely to be lower."]}, "run_times": {"this_property": ["r²SCAN relaxation in a fixed cell, 9 runs (10 atoms, 576 k-points, spin-polarised): from 42 s (3 steps) to 2.3 min (5 steps) on 16 vCPUs, summing to 15 min."]}}